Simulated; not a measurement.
{"material": "GaN with In on 33.3% of the cation sites, as a (0001) film at +3% biaxial strain", "series": ["GaN with 16 X on cation sites, in a cell of 48 formula units, as a film at +3% strain: the element X changes", "GaN with n In on cation sites, in a cell of 48 formula units, as a film at +3% strain: the number n changes", "GaN with 16 In on cation sites, in a cell of 48 formula units, as a film: the strain changes"], "method": "Plane-wave PAW DFT in our DFT code, with static nuclei, in a neutral periodic cell of 48 formula units, Ga32In16N48. Structures were searched with the learned potential PET-MAD, which also proposed the steps, and relaxed on r²SCAN+rVV10's forces at the k-point (¼, ¼, ¼). Values in r²SCAN, PBEsol and LDA are each relaxed again in that functional, on its own lattice, and HSE06's are single points on the r²SCAN+rVV10 structures. Energies, gaps and charges are taken on four k-points that include Γ, after a search for lower electronic states, which also tries spin in the main method, and in the others if the gap is narrow. A gap is between the last filled and the first empty level there, a defect's included. The smooth cutoff is centred at 570 eV, or 510 eV in HSE06. The film is a bulk cell with no surfaces, whose plane is held at this strain from the same composition's stress-free wurtzite phase (positive is tensile). Its height is free. The cations are in one fixed quasi-random arrangement. Coordinations are Hoppe's effective ones, with their weighted bond lengths. The layered structure is the wurtzite's own cell, relaxed with each column's mean buckling held at zero, so it needn't be a minimum. Two cells' levels are lined up by the mean electrostatic potential at their N atoms. There is no vibrational, surface or interface energy.", "known_errors": ["The checks against measurements give mean differences, for r²SCAN+rVV10 unless another method is named. Our marks were set beforehand. A value's is in brackets, and changes between compositions or stresses have to be within 50% of their size, with 80% going the right way.", "The lattice constant a, against AlScN and GaScN films: 0.8% off on 13 values (mark 1%); the changes are 31% off; 9 of 9 go the right way. This met our marks.", "The ratio c/a, against AlScN, AlBN, GaScN and ZnMgO films: 0.9% off on 20 values (mark 1.5%); the changes are 33% off; 12 of 12 go the right way. This met our marks.", "The HSE06 gap, against AlScN, AlBN, AlYN and ZnMgO films: 12% off on 13 values (mark 10%); the changes are 39% off; 7 of 8 go the right way. This missed our marks.", "The dopant's share past which rock salt is lower than wurtzite, against where it first appears in films: 33% off on 4 values (mark 25%). This missed our marks. It's 49% against 35 to 40% in AlScN, 37% against 58% in ZnMgO, and 19% against 30% in AlCrN.", "Other dopants weren't checked, nor the effects of vacancies or strain.", "VASP's r²SCAN+rVV10 differs by 1% on 7 energies (of 339 meV per formula unit on average).", "In undoped crystals, on 33 energies (of 350 meV per formula unit on average), the differences from the RPA are 3% for r²SCAN+rVV10, 5% for r²SCAN, 9% for PBEsol, 6% for LDA and 4% for HSE06.", "A doped cell's stress-free phases are searched twice, the second time harder. So a lower form may remain.", "Another quasi-random arrangement of the dopants changed 36 energies between phases by 5% on average, and 27 meV per formula unit at most."], "energy_over_the_wurtzite_phase_meV_per_formula_unit": {"layered hexagonal (held flat)": {"r²SCAN+rVV10": 379.2, "r²SCAN": 381.4, "PBEsol": 366.5, "LDA": 382.9, "HSE06": 390.9, "methods_agree_on_the_sign": "yes"}}, "lowest_of_these": {"r²SCAN+rVV10": "wurtzite", "r²SCAN": "wurtzite", "PBEsol": "wurtzite", "LDA": "wurtzite", "HSE06": "wurtzite"}, "changes": {"from": "GaN with In on 33.3% of the cation sites, as a (0001) film at 0% biaxial strain", "the layered hexagonal (held flat) phase's energy over the wurtzite phase's, in meV per formula unit": {"r²SCAN+rVV10": -140.6, "r²SCAN": -127.8, "PBEsol": -131.3, "LDA": -141.4, "HSE06": -129.1, "methods_agree_on_the_sign": "yes"}, "the wurtzite phase's gap, in eV": {"r²SCAN+rVV10": -0.23, "r²SCAN": -0.24, "PBEsol": -0.22, "LDA": -0.21, "HSE06": -0.25, "methods_agree_on_the_sign": "yes"}, "the wurtzite phase's last filled and first empty levels, in eV": {"HSE06": [0.06, -0.19]}}, "phases": {"wurtzite": {"search": "PET-MAD relaxed 17 starts, of which 17 kept this phase, and r²SCAN+rVV10 refined 1.", "r²SCAN+rVV10": {"a_A": 3.394, "c_A": 5.25, "c_over_a": 1.547, "mean_u": 0.3863, "least_and_most_buckling_of_a_column_A": [0.45, 0.69], "volume_per_cation_site_A3": 26.19, "by_element": {"Ga": {"coordination": 4.0, "bond_A": 1.989, "bader_charge_e": 1.64}, "In": {"coordination": 4.0, "bond_A": 2.16, "bader_charge_e": 1.56}, "N": {"coordination": 3.8, "bond_A": 2.028, "bader_charge_e": -1.61}}, "mean_stress_in_the_plane_GPa": 9.9}, "r²SCAN": {"a_A": 3.403, "c_A": 5.265}, "PBEsol": {"a_A": 3.398, "c_A": 5.262}, "LDA": {"a_A": 3.366, "c_A": 5.216}, "gap_eV": {"r²SCAN+rVV10": 1.07, "r²SCAN": 1.06, "PBEsol": 0.69, "LDA": 0.87, "HSE06": 1.86}}, "layered hexagonal (held flat)": {"r²SCAN+rVV10": {"a_A": 3.394, "c_A": 4.936, "c_over_a": 1.454, "mean_u": 0.5, "least_and_most_buckling_of_a_column_A": [0.0, 0.0], "volume_per_cation_site_A3": 24.62, "by_element": {"Ga": {"coordination": 3.3, "bond_A": 1.921, "bader_charge_e": 1.68}, "In": {"coordination": 4.0, "bond_A": 2.133, "bader_charge_e": 1.63}, "N": {"coordination": 3.2, "bond_A": 1.966, "bader_charge_e": -1.66}}, "mean_stress_in_the_plane_GPa": -4.4}, "r²SCAN": {"a_A": 3.403, "c_A": 4.981}, "PBEsol": {"a_A": 3.398, "c_A": 4.958}, "LDA": {"a_A": 3.366, "c_A": 4.907}, "gap_eV": {"r²SCAN+rVV10": 1.27, "r²SCAN": 1.24, "PBEsol": 0.85, "LDA": 1.09, "HSE06": 2.05}, "last_filled_and_first_empty_levels'_shifts_from_the_wurtzite_phase_eV": {"HSE06": [0.07, 0.26]}}}, "r²SCAN+rVV10_structure_of_the_wurtzite_phase": {"cell_A": [[10.183, 0.0, 0.0], [0.0, 11.758, 0.0], [0.0, 0.0, 10.5]], "fractional_positions": {"Ga": "0.9979 0.0080 0.9990; 0.1643 0.2460 0.0004; 0.9974 0.1611 0.2495; 0.9943 0.0063 0.5013; 0.1564 0.2519 0.5012; 0.9953 0.1685 0.7505; 0.1612 0.4133 0.7519; 0.9950 0.6717 0.2585; 0.1580 0.9235 0.2526; 0.9924 0.4968 0.5082; 0.9945 0.6677 0.7453; 0.1580 0.9200 0.7510; 0.3320 0.1672 0.2566; 0.5054 0.4110 0.2527; 0.5090 0.2492 0.4949; 0.3379 0.4964 0.0028; 0.5033 0.7468 0.9970; 0.5064 0.9197 0.2553; 0.5114 0.7515 0.5050; 0.5052 0.9130 0.7472; 0.8327 0.2469 0.9963; 0.6702 0.1620 0.2567; 0.6728 0.9987 0.5016; 0.8335 0.2484 0.5035; 0.6734 0.1640 0.7440; 0.8323 0.4145 0.7489; 0.6625 0.4994 0.9976; 0.8368 0.9205 0.2574; 0.6741 0.5006 0.5046; 0.8313 0.7507 0.5049; 0.6725 0.6685 0.7489; 0.8376 0.9203 0.7449", "In": "0.1632 0.4119 0.2465; 0.9973 0.4950 0.9912; 0.1614 0.7532 0.0003; 0.1600 0.7541 0.4968; 0.3332 0.9975 0.0035; 0.5027 0.2526 0.0043; 0.3357 0.0007 0.4930; 0.3303 0.1650 0.7421; 0.5053 0.4156 0.7456; 0.3372 0.6714 0.2446; 0.3339 0.4954 0.4950; 0.3331 0.6692 0.7506; 0.6696 0.9998 0.9983; 0.8313 0.4118 0.2508; 0.8327 0.7542 0.9964; 0.6682 0.6687 0.2509", "N": "0.9966 0.0017 0.1890; 0.1636 0.2342 0.1885; 0.9950 0.1680 0.4390; 0.1489 0.4125 0.4500; 0.9987 0.0059 0.6885; 0.1503 0.2536 0.6879; 0.9986 0.1707 0.9393; 0.1785 0.4077 0.9421; 0.9969 0.5151 0.1943; 0.1534 0.7595 0.2076; 0.9842 0.6582 0.4456; 0.1496 0.9290 0.4364; 0.9974 0.4994 0.6977; 0.1520 0.7578 0.7019; 0.9974 0.6643 0.9274; 0.1521 0.9271 0.9368; 0.3348 0.0002 0.2127; 0.5029 0.2445 0.2096; 0.3313 0.1835 0.4445; 0.5183 0.4122 0.4412; 0.3328 0.9835 0.6987; 0.5145 0.2409 0.6811; 0.3245 0.1716 0.9457; 0.5002 0.4266 0.9475; 0.3460 0.4911 0.1919; 0.5049 0.7671 0.1817; 0.3480 0.6756 0.4509; 0.5171 0.9114 0.4415; 0.3198 0.4923 0.6975; 0.5150 0.7530 0.6905; 0.3413 0.6607 0.9580; 0.5015 0.9036 0.9324; 0.6699 0.0004 0.2043; 0.8331 0.2357 0.1856; 0.6720 0.1633 0.4438; 0.8321 0.4128 0.4559; 0.6699 0.9992 0.6907; 0.8340 0.2495 0.6906; 0.6758 0.1712 0.9300; 0.8178 0.4079 0.9374; 0.6565 0.4946 0.1839; 0.8438 0.7611 0.2011; 0.6702 0.6650 0.4551; 0.8355 0.9170 0.4460; 0.6810 0.5075 0.6900; 0.8338 0.7542 0.6930; 0.6589 0.6604 0.9376; 0.8471 0.9260 0.9298"}}, "run_times": ["one phase's search with PET-MAD, and its r²SCAN+rVV10 relaxations in our DFT code (96 atoms): 181 s on 4 vCPUs (AMD EPYC).", "one phase's search with PET-MAD, and its r²SCAN+rVV10 relaxations in our DFT code (96 atoms): 119 s on 8 vCPUs (AMD EPYC).", "one phase's r²SCAN+rVV10 relaxations in our DFT code as a clamped film, with starts and steps from PET-MAD (96 atoms): 82 s on 8 vCPUs (AMD EPYC).", "one route's r²SCAN+rVV10 relaxations and elastic bands in our DFT code, with starts and steps from PET-MAD (96 atoms): 542 s on 8 vCPUs (AMD EPYC).", "r²SCAN+rVV10 single points in our DFT code, with a search for lower electronic states and Bader charges (96 atoms): 826 s on 8 vCPUs (Intel Xeon).", "the phases, bands and saddle relaxed again in r²SCAN, in our DFT code, with steps from PET-MAD (96 atoms): 812 s on 8 vCPUs (Intel Xeon).", "r²SCAN single points in our DFT code, with a search for lower electronic states (96 atoms): 181 s on 8 vCPUs (Intel Xeon).", "the phases, bands and saddle relaxed again in PBEsol, in our DFT code, with steps from PET-MAD (96 atoms): 387 s on 8 vCPUs (Intel Xeon).", "PBEsol single points in our DFT code, with a search for lower electronic states (96 atoms): 236 s on 8 vCPUs (AMD EPYC).", "the phases, bands and saddle relaxed again in LDA, in our DFT code, with steps from PET-MAD (96 atoms): 310 s on 8 vCPUs (AMD EPYC).", "LDA single points in our DFT code, with a search for lower electronic states (96 atoms): 73 s on 8 vCPUs (Intel Xeon).", "HSE06 single points in our DFT code, with a search for lower electronic states (96 atoms): 6,166 s on 16 vCPUs (AMD EPYC 9755)."]}